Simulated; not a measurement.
{"formula": "MgAl2C2", "space_group": "P-3m1", "property": "point defect", "of": {"defect": "C vacancy"}, "method": {"name": "DD-RSH-CAM supercell at one k-point, with the atoms held where r²SCAN left them after a search in PBEsol, and corrected for its size", "program": "VASP 6.6.1, with our DFT code for the band gap and the permittivities, and pydefect 0.10.1 for the correction", "known_error": "Seven anion vacancies' levels were 0.2 eV from measured ones on average."}, "notes": ["Charges from +4 to −4 were calculated, in a supercell of 90 atoms whose images lie 10.1 Å apart. There, at one mean-value k-point, away from Γ, VASP relaxed 21 defect structures with PBEsol, and then, with r²SCAN, the best at each charge that the defect held. A relaxation stops, often at its first step in the second functional, once it is predicted to gain under 4 meV more in the first or 8 meV in the second, and that gain is counted. One that runs out of steps may have up to 50 meV left. The size correction (after Kumagai and Oba) uses a static permittivity of 15 to 30 by axis.", "Each charge's spin was chosen at a k-point that splits degenerate levels, and in PBEsol unless another came close there, so a higher one may be the true one.", "The remaining notes are on the crystal's structure and ground state.", "The gap in r²SCAN is typically 20 to 30% too narrow, by our tests."], "caution": "Some of these results are doubtful; see the notes after them.", "structure": {"cell": {"a": 3.373, "c": 5.785}, "sites": [["Mg", "1a", 0, 0, 0], ["Al", "2d", "1/3", "2/3", 0.3506], ["C", "2d", "1/3", "2/3", 0.7296]], "relaxed_in": "r²SCAN", "starting_structure": "a measured one from the Crystallography Open Database"}, "values": {"host_band_gap_eV": 2.63, "stable_charges": [2, 1, 0, -1, -2], "transition_levels": [{"charges": "+2/+1", "above_valence_band_eV": 1.78, "below_conduction_band_eV": 0.86}, {"charges": "+1/0", "above_valence_band_eV": 1.94, "below_conduction_band_eV": 0.69}, {"charges": "0/-1", "above_valence_band_eV": 2.17, "below_conduction_band_eV": 0.46}, {"charges": "-1/-2", "above_valence_band_eV": 2.24, "below_conduction_band_eV": 0.39}]}, "ground_state": {"method": "r²SCAN", "program": "our DFT code", "energy_above_hull_meV_per_atom": 0, "magnetic_order": "none"}, "notes_on_the_results": {"notes": ["VASP then ran DD-RSH-CAM on six of the defect's structures and on the perfect cell, with the atoms held. Those are the states that were stable in r²SCAN or might become so, and the hybrid hasn't tested any other charge. The valence-band top is the perfect cell's highest level, moved by r²SCAN's step from its k-point to the true top, and the gap of 2.6 eV is DD-RSH-CAM's by our DFT code. DD-RSH-CAM's share of exact exchange falls from 100% at short range to 14% at long range, which is the inverse of the crystal's electronic permittivity, and is half way between at 0.4 Å.", "As the Fermi level rises through the gap, the defect's charge goes from +2 to +1, then 0, then −1, then −2. (+2/+1) lies 1.78 eV above the valence-band top and 0.86 eV below the conduction-band bottom. (+1/0) lies 1.94 eV above the valence-band top and 0.69 eV below the conduction-band bottom. (0/−1) lies 2.17 eV above the valence-band top and 0.46 eV below the conduction-band bottom. (−1/−2) lies 2.24 eV above the valence-band top and 0.39 eV below the conduction-band bottom.", "Counting from the valence-band top, the study from r²SCAN's energies, in HSE06's gap of 2.5 eV, has (+2/+1) at 1.70 eV; (+1/0) at 1.88 eV; (0/−1) at 2.23 eV; (−1/−2) at 2.34 eV. That puts (+2/+1) 0.80 eV, (+1/0) 0.62 eV, (0/−1) 0.27 eV and (−1/−2) 0.15 eV below HSE06's conduction-band bottom.", "At a charge of +2, its 4 nearest Al (at first 2.00 to 2.19 Å away) move about 0.1 Å outwards. At a charge of +1, with one unpaired electron and 59% of the atoms' spin on three Al, two C and one Mg, its 4 nearest Al (at first 2.00 to 2.19 Å away) move by up to 0.2 Å outwards and 0.1 Å inwards. At a charge of 0, with two unpaired electrons and 40% of the atoms' spin on three Al and two C, its 4 nearest Al (at first 2.00 to 2.19 Å away) move by up to 0.2 Å outwards and 0.2 Å inwards. At a charge of −1, with one unpaired electron and 51% of the atoms' spin on two Al, two C and one Mg, its 4 nearest Al (at first 2.00 to 2.19 Å away) move by up to 0.1 Å outwards and 0.3 Å inwards. At a charge of −2, its 4 nearest Al (at first 2.00 to 2.19 Å away) move by up to 0.1 Å outwards and 0.6 Å inwards.", "The charges +1, 0 and −1 are stable by 0.11 eV at most, which is within this method's error, so they may not all be stable."]}, "run_times": {"this_property": ["Our DFT code, r²SCAN DFPT permittivity and Born charges with their ground state (5 atoms, 196 k-points, further k-points of its own for the field's response): 12 s on 4 vCPUs (AMD EPYC).", "Our DFT code, RPA@r²SCAN dielectric matrix at one q-point with its ground state (5 atoms, 9 k-points, 512 empty bands, 150 eV screening cutoff): 4 s on 4 vCPUs (AMD EPYC).", "Our DFT code, DD-RSH-CAM single point (5 atoms, 196 k-points): 5 s on 16 vCPUs (AMD EPYC).", "Our DFT code, DD-RSH-CAM's screened stand-in single point with band energies (5 atoms, 196 k-points, bands at 3 k-points): 17 s on 16 vCPUs (AMD EPYC).", "Our DFT code, r²SCAN single point (5 atoms, 196 k-points): 5 s on 4 vCPUs (AMD EPYC).", "Our DFT code, HSE06 single point with band energies (5 atoms, 196 k-points, bands at 3 k-points): 16 s on 16 vCPUs (AMD EPYC).", "Our DFT code, r²SCAN single point with band energies (5 atoms, 375 k-points, bands at 4 k-points): 3 s on 4 vCPUs (Intel Xeon 6975P-C).", "Our DFT code, r²SCAN DFPT Γ-point phonons, permittivity and Born charges with their ground state (5 atoms, 196 k-points, further k-points of its own for the field's response): 10 s on 4 vCPUs (AMD EPYC 9R45).", "pydefect, finite-size charge corrections, 29 runs: 2 to 3 s each on 4 vCPUs, summing to 79 s.", "Its runs, timed or not, include those on the perfect crystal, and the semilocal search for the defect's structures."]}}